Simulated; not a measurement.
{"material": "amorphous SiO₂/largely crystalline HfO₂ with an oxide layer of 50% Ce and 50% Dy", "family": "dipole layers between amorphous silica and largely crystalline hafnia", "design": {"dopant": "Ce", "codopant": "Dy", "share": 50}, "added_cations_1e14_per_cm2": {"Ce": 3.63, "Dy": 3.63}, "method": "Learned potentials made this structure. NEP89 quenched the two films, and PET-MAD relaxed them, and then, with every mass set to 25 u, melted the middle of the stack at 5000 K, held it at 3200 K for 4.5 ps, cooled it to 1400 K in 9 ps and then to 100 K, and relaxed it. r²SCAN in our DFT code at 500 eV (PAW, Γ point, dipole correction) then relaxed it for up to 12 steps, towards 0.12 eV/Å. Atoms tagged 0 stayed where the potentials put them, and those tagged 2 moved as one body. The undoped stacks' and crystalline oxides' values were calculated beforehand in our DFT code, with the same PAW files. A threshold shift is the vacuum step of a blank, which is the same stack with a layer of HfO₂, less this stack's. The learned potential is poor for open 4f shells, so it melted Y in place of Dy, and only the DFT relaxation tells the two apart. There Dy is trivalent, with its 4f electrons held in the core, so their levels are left out of the gap.", "check_against_measurements": "This method missed its check: for six elements, differences between mean shifts were 0.32 V off, where 0.25 was allowed and predicting no change gives 0.44. That supports a large change's direction, and not its size. The other quantities are unchecked. No measured shift was compared for Ce. Measured with Dy alone, in other stacks: about −0.25 V from a 1 nm cap, of which an unknown share reached the interface (Van Elshocht et al., Journal of Vacuum Science and Technology B 27, 209, 2009).", "limits": "There is no silicon channel, gate metal or fixed charge, and the layer was put at the interface by hand. The potentials have no explicit long-range electrostatics. PET-MAD's energies favour large dipoles more than r²SCAN's do, so it probably exaggerates differences between layers. The slab's free faces can set its gap. The melt's height is fixed by an assumed volume for each oxide, which the added thickness mostly repeats.", "note": "This is one small glass. Its step scatters from glass to glass by 0.6 to 1.2 V, depending on the layer, so only the mean of many is a prediction. A state's shares are as our DFT code divides it among the atoms, and another division would give other shares.", "caution": "Some of these results are doubtful; see the notes after them.", "zero_of_the_shifts": "The blank only adds HfO₂ to HfO₂, which should shift nothing, yet its vacuum step lies 0.26 ± 0.05 V from that of the stack with no layer, for an unknown cause. So the zero of these shifts is unsure by about that much, and those from the blank were mostly more negative than the measured ones.", "threshold_shift_of_all_cells_V": {"mean": -0.493, "standard_error": 0.064, "cells": 121, "mean_from_the_stack_with_no_layer": -0.224}, "r2SCAN": {"vacuum_step_hafnia_less_silica_eV": -0.341, "slab_gap_eV": 0.802, "highest_filled_state_shares": {"O": 0.95, "Si": 0.0, "Hf": 0.05, "Ce": 0.0, "Dy": 0.0}, "lowest_empty_state_shares": {"O": 0.03, "Si": 0.0, "Hf": 0.0, "Ce": 0.97, "Dy": 0.0}, "threshold_shift_V": -1.586, "largest_force_left_eV_per_angstrom": 0.114, "dopants": {"Ce": {"effective_coordination_number": 4.28, "oxygen_bond_angstrom": 2.193, "share_of_its_oxygens_on_Si": 0.4, "share_of_its_oxygens_on_Hf": 0.4}, "Dy": {"effective_coordination_number": 5.77, "oxygen_bond_angstrom": 2.3, "share_of_its_oxygens_on_Si": 0.29, "share_of_its_oxygens_on_Hf": 0.62}}, "Si_O_Si_bridges": 42, "oxygens_on_one_Si": 12, "O_O_bonds": 0}, "structure_from_the_learned_potentials": {"cell_angstrom": [10.5, 10.5, 29.0], "elements": "O O O O Si O O Si Si Si O O Si O O O O Si Si O O O O O Si Si O Si O O O O O Si Si Si O Si Si Si Si O O O O O O Si O O O O O O O O O O Si Si Si O O Si O O Si O O O Si O O O O O Hf O O Hf O O O O Hf O O O O O O O Hf O Hf O Hf O O Hf O O Hf Hf Hf Hf O Hf Hf O O Hf O O Hf O O O O O O Hf Hf O Hf O O O O O Hf Hf Hf O O Hf O Hf O O Hf O O O O Ce O Dy O O Ce O O O Dy Dy O O O O O O O Dy Ce Ce", "tags": "1011010000011000100100010110010101111111100011011001010111101110100100012111122221221221111122111222111211122112121221212111211212122222122112221111111111111111111111", "positions_angstrom": [[2.062, 6.264, 10.258], [8.428, 9.501, 7.192], [1.205, 2.469, 9.442], [1.556, 5.767, 13.449], [6.46, 1.243, 5.715], [7.476, 6.338, 10.725], [7.334, 5.438, 5.432], [0.918, 10.482, 6.229], [5.293, 10.36, 7.96], [8.407, 6.592, 5.891], [3.147, 2.494, 5.798], [8.965, 4.965, 12.414], [7.57, 7.954, 10.964], [2.041, 4.934, 5.768], [6.105, 4.55, 7.682], [6.341, 0.931, 7.308], [5.234, 10.318, 9.548], [0.314, 2.493, 8.042], [7.405, 8.448, 7.887], [1.832, 9.681, 9.949], [0.814, 1.424, 6.952], [8.409, 8.034, 5.06], [5.873, 8.886, 7.499], [4.562, 5.289, 9.804], [0.693, 5.272, 6.636], [4.875, 9.16, 10.615], [4.894, 2.501, 14.318], [3.574, 0.929, 5.844], [9.287, 2.164, 8.435], [5.425, 2.852, 9.557], [3.861, 0.274, 7.319], [6.162, 8.671, 11.497], [2.281, 0.068, 5.331], [0.546, 9.345, 9.022], [2.242, 9.973, 11.502], [1.916, 4.184, 13.165], [4.027, 6.553, 12.018], [0.674, 6.391, 9.41], [9.053, 1.221, 9.747], [8.596, 5.14, 10.848], [0.888, 2.2, 11.035], [7.872, 6.982, 7.383], [10.147, 10.115, 5.281], [5.003, 0.852, 5.045], [8.715, 8.186, 12.058], [0.051, 7.877, 9.449], [0.218, 3.897, 7.301], [6.724, 2.645, 10.542], [10.028, 1.328, 15.686], [9.927, 5.966, 5.865], [1.153, 6.205, 7.864], [4.17, 7.913, 9.846], [7.592, 0.254, 5.055], [1.754, 1.017, 11.731], [3.555, 4.084, 7.809], [7.492, 1.237, 10.13], [1.779, 8.841, 12.552], [7.804, 3.843, 10.27], [4.68, 1.996, 15.862], [6.264, 4.364, 6.05], [3.674, 6.472, 10.452], [9.841, 10.349, 9.438], [9.973, 5.426, 9.96], [4.898, 4.13, 8.722], [9.8, 1.815, 11.096], [6.743, 2.852, 5.6], [3.355, 4.049, 6.183], [0.949, 3.49, 12.02], [0.94, 9.397, 7.433], [4.732, 4.597, 5.495], [8.635, 9.6, 5.582], [7.653, 8.58, 9.469], [4.574, 9.588, 22.139], [8.559, 6.194, 18.204], [1.457, 3.491, 14.571], [5.579, 3.093, 19.573], [9.635, 4.488, 18.438], [7.343, 0.842, 23.899], [2.045, 9.587, 21.933], [0.803, 2.589, 23.521], [7.343, 7.845, 23.911], [8.299, 4.38, 20.18], [7.342, 4.338, 23.905], [4.9, 4.343, 23.948], [5.841, 7.879, 14.922], [4.899, 7.837, 23.95], [4.578, 2.591, 22.134], [8.626, 7.869, 20.335], [3.183, 4.367, 20.282], [3.568, 9.38, 18.395], [0.568, 6.129, 17.97], [4.261, 8.859, 14.2], [6.048, 2.589, 23.528], [9.821, 9.588, 22.142], [7.372, 2.395, 19.709], [2.243, 7.515, 15.427], [1.917, 2.588, 19.9], [4.901, 0.841, 23.95], [7.294, 6.098, 21.95], [6.046, 9.588, 23.531], [6.299, 2.577, 12.087], [3.198, 6.02, 18.201], [1.992, 9.789, 19.528], [0.798, 6.089, 23.524], [1.823, 6.144, 19.714], [4.384, 4.176, 18.507], [5.694, 5.774, 18.821], [3.46, 7.839, 22.419], [6.042, 6.09, 23.531], [3.291, 7.647, 20.292], [4.911, 3.304, 16.765], [8.707, 7.841, 22.432], [8.442, 2.784, 18.023], [7.292, 9.59, 21.946], [7.385, 6.319, 19.795], [4.577, 6.091, 22.131], [10.155, 4.343, 23.952], [1.163, 9.499, 17.378], [2.096, 7.842, 23.897], [8.708, 9.423, 17.942], [9.823, 6.093, 22.138], [4.57, 7.572, 18.672], [7.664, 9.647, 19.696], [3.071, 0.895, 20.349], [3.463, 4.34, 22.416], [4.432, 6.093, 14.492], [8.588, 0.831, 20.399], [2.05, 2.592, 21.933], [6.227, 8.164, 19.606], [2.096, 4.336, 23.89], [2.885, 7.418, 13.555], [3.465, 0.839, 22.416], [8.711, 4.341, 22.431], [10.156, 0.841, 23.95], [9.825, 2.593, 22.138], [0.801, 9.587, 23.523], [5.094, 8.036, 16.738], [8.713, 0.84, 22.428], [2.096, 0.837, 23.887], [7.832, 2.028, 14.543], [10.226, 8.088, 17.719], [2.047, 6.096, 21.937], [10.154, 7.837, 23.955], [7.298, 2.595, 21.944], [3.406, 3.976, 12.632], [9.542, 3.113, 14.135], [2.673, 2.99, 18.109], [1.084, 5.601, 15.868], [6.785, 0.671, 18.665], [5.823, 0.824, 15.931], [5.27, 4.59, 13.374], [7.007, 6.373, 14.145], [3.262, 1.14, 15.992], [3.879, 9.952, 11.617], [3.186, 9.333, 16.251], [6.272, 0.803, 13.691], [0.602, 4.289, 19.822], [0.92, 1.069, 18.989], [0.269, 3.723, 16.948], [0.846, 8.051, 19.555], [10.02, 7.465, 15.772], [7.126, 9.332, 14.602], [9.577, 4.993, 14.955], [7.928, 0.848, 16.726], [1.209, 1.787, 16.775], [9.033, 6.913, 13.878]]}, "structure_after_r2SCAN": {"cell_angstrom": [10.5, 10.5, 29.0], "elements": "O O O O Si O O Si Si Si O O Si O O O O Si Si O O O O O Si Si O Si O O O O O Si Si Si O Si Si Si Si O O O O O O Si O O O O O O O O O O Si Si Si O O Si O O Si O O O Si O O O O O Hf O O Hf O O O O Hf O O O O O O O Hf O Hf O Hf O O Hf O O Hf Hf Hf Hf O Hf Hf O O Hf O O Hf O O O O O O Hf Hf O Hf O O O O O Hf Hf Hf O O Hf O Hf O O Hf O O O O Ce O Dy O O Ce O O O Dy Dy O O O O O O O Dy Ce Ce", "tags": "1011010000011000100100010110010101111111100011011001010111101110100100012111122221221221111122111222111211122112121221212111211212122222122112221111111111111111111111", "positions_angstrom": [[2.048, 6.205, 10.256], [8.428, 9.501, 7.192], [1.194, 2.496, 9.439], [1.341, 5.905, 13.343], [6.46, 1.243, 5.715], [7.432, 6.354, 10.684], [7.334, 5.438, 5.432], [0.918, 10.482, 6.229], [5.293, 10.36, 7.96], [8.407, 6.592, 5.891], [3.147, 2.494, 5.798], [8.867, 4.989, 12.393], [7.499, 7.966, 10.936], [2.041, 4.934, 5.768], [6.105, 4.55, 7.682], [6.341, 0.931, 7.308], [5.227, 10.321, 9.544], [0.314, 2.493, 8.042], [7.405, 8.448, 7.887], [1.808, 9.826, 9.904], [0.814, 1.424, 6.952], [8.409, 8.034, 5.06], [5.873, 8.886, 7.499], [4.573, 5.3, 9.811], [0.693, 5.272, 6.636], [4.804, 9.167, 10.588], [4.639, 2.558, 14.128], [3.574, 0.929, 5.844], [9.287, 2.164, 8.435], [5.402, 2.837, 9.532], [3.861, 0.274, 7.319], [6.077, 8.639, 11.46], [2.281, 0.068, 5.331], [0.534, 9.373, 9.017], [2.203, 10.079, 11.462], [1.724, 4.324, 13.09], [3.978, 6.631, 12.003], [0.669, 6.393, 9.409], [9.028, 1.208, 9.728], [8.553, 5.161, 10.814], [0.841, 2.247, 11.022], [7.872, 6.982, 7.383], [10.147, 10.115, 5.281], [5.003, 0.852, 5.045], [8.626, 8.229, 12.038], [0.104, 7.898, 9.48], [0.218, 3.897, 7.301], [6.708, 2.662, 10.511], [9.791, 1.512, 15.523], [9.927, 5.966, 5.865], [1.153, 6.205, 7.864], [4.081, 7.933, 9.809], [7.592, 0.254, 5.055], [1.749, 1.123, 11.755], [3.555, 4.084, 7.809], [7.467, 1.249, 10.116], [1.68, 8.941, 12.466], [7.786, 3.855, 10.225], [4.42, 2.152, 15.702], [6.264, 4.364, 6.05], [3.65, 6.476, 10.435], [9.786, 10.327, 9.406], [9.937, 5.459, 9.949], [4.898, 4.13, 8.722], [9.778, 1.785, 11.076], [6.743, 2.852, 5.6], [3.355, 4.049, 6.183], [0.811, 3.574, 11.947], [0.94, 9.397, 7.433], [4.732, 4.597, 5.495], [8.635, 9.6, 5.582], [7.641, 8.603, 9.461], [4.399, 9.809, 21.974], [8.326, 6.369, 18.027], [1.264, 3.652, 14.504], [5.38, 3.284, 19.328], [9.417, 4.675, 18.298], [7.168, 1.062, 23.734], [1.87, 9.807, 21.768], [0.628, 2.809, 23.356], [7.168, 8.065, 23.745], [8.106, 4.583, 20.012], [7.168, 4.558, 23.74], [4.725, 4.563, 23.782], [5.678, 8.024, 14.815], [4.724, 8.057, 23.785], [4.404, 2.811, 21.969], [8.446, 8.076, 20.146], [3.002, 4.579, 20.094], [3.378, 9.573, 18.234], [0.332, 6.318, 17.859], [4.097, 8.966, 14.083], [5.873, 2.81, 23.362], [9.646, 9.808, 21.977], [7.169, 2.596, 19.565], [2.061, 7.656, 15.321], [1.73, 2.804, 19.761], [4.726, 1.062, 23.785], [7.119, 6.318, 21.784], [5.872, 9.809, 23.366], [6.253, 2.63, 12.041], [2.967, 6.219, 18.018], [1.85, 9.981, 19.421], [0.623, 6.31, 23.358], [1.622, 6.336, 19.567], [4.178, 4.381, 18.308], [5.478, 5.973, 18.675], [3.285, 8.059, 22.253], [5.868, 6.31, 23.366], [3.085, 7.873, 20.125], [4.64, 3.546, 16.486], [8.532, 8.061, 22.267], [8.228, 2.962, 17.861], [7.118, 9.811, 21.78], [7.183, 6.53, 19.634], [4.402, 6.311, 21.966], [9.98, 4.563, 23.787], [0.968, 9.727, 17.204], [1.921, 8.062, 23.732], [8.516, 9.645, 17.785], [9.648, 6.313, 21.972], [4.375, 7.758, 18.532], [7.465, 9.849, 19.566], [2.898, 1.105, 20.182], [3.288, 4.56, 22.25], [4.222, 6.181, 14.482], [8.402, 1.041, 20.23], [1.875, 2.812, 21.768], [6.029, 8.362, 19.454], [1.921, 4.556, 23.725], [2.73, 7.508, 13.478], [3.29, 1.06, 22.251], [8.536, 4.562, 22.265], [9.981, 1.061, 23.785], [9.651, 2.813, 21.973], [0.626, 9.807, 23.358], [4.904, 8.215, 16.604], [8.538, 1.061, 22.262], [1.921, 1.057, 23.722], [7.575, 2.242, 14.485], [10.042, 8.315, 17.607], [1.872, 6.316, 21.772], [9.979, 8.058, 23.789], [7.123, 2.815, 21.779], [3.234, 4.149, 12.606], [9.359, 3.208, 14.106], [2.5, 3.134, 17.954], [0.942, 5.745, 15.819], [6.566, 0.861, 18.541], [5.576, 1.002, 15.836], [5.102, 4.692, 13.393], [6.804, 6.478, 14.043], [3.015, 1.296, 15.847], [3.837, 10.013, 11.576], [3.004, 9.503, 16.106], [6.071, 0.926, 13.605], [0.407, 4.484, 19.677], [0.715, 1.268, 18.885], [0.106, 3.851, 16.876], [0.657, 8.265, 19.396], [9.873, 7.624, 15.663], [6.927, 9.497, 14.526], [9.391, 5.127, 14.951], [7.691, 1.024, 16.628], [0.996, 1.904, 16.718], [8.893, 6.975, 13.85]]}, "notes_on_the_results": {"known_limit": "Where our DFT code holds a lanthanide's 4f shell in the core, it uses pslibrary's PAW files with an added f projector. That projector was set by agreement with VASP, so a repeat in VASP isn't wholly independent. "}, "run_times": ["melt and quench of 2 cells with the learned potential PET-MAD, 64 runs (166 atoms): 2,069 to 6,482 s each on 4 vCPUs (AMD EPYC, Intel Xeon).", "r²SCAN relaxation in our DFT code, 128 runs (166 atoms): 449 to 12,205 s each on 16 vCPUs (AMD EPYC, Intel Xeon).", "HSE06 single point in our DFT code, 3 runs (166 atoms): 586 to 864 s each on 16 vCPUs (AMD EPYC, Intel Xeon)."]}